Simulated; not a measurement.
{"material": "amorphous Ge₂₀Te₇₄Se₆", "nominal_atomic_percent": {"Ge": 20.0, "Se": 6.0, "Te": 74.0}, "how_its_cells_were_made": "A learned potential (a NEP) cooled 6 melts of about 100 atoms (starting temperature 1200 K) at 0.7 K/ps, under 0.3 GPa, and another, PET-MAD, annealed them. VASP, in r²SCAN+rVV10 without spin, then relaxed each glass's atoms and volume at 0 K. The melts were cooled under a load, which was chosen to bring six trial glasses near their measured densities. So fast a quench leaves more disorder than a real glass has, and the composition may really crystallise or unmix.", "cell": "Number 2 of 6. One cell's values scatter about the glass's.", "atoms_in_the_cell": {"Ge": 20, "Se": 6, "Te": 74}, "structure": {"method": "A learned potential's quench, last relaxed in r²SCAN+rVV10 by our DFT code.", "cubic_cell_side_angstrom": 15.272, "positions_angstrom": {"Ge": [[14.09, 3.45, 9.16], [0.71, 4.42, 12.42], [12.94, 15.15, 10.01], [3.44, 7.45, 0.63], [4.91, 12.21, 11.87], [7.32, 11.39, 6.09], [13.34, 6.67, 8.08], [0.15, 2.42, 11.01], [10.26, 9.48, 15.06], [2.11, 10.45, 13.99], [2.46, 11.1, 1.12], [1.36, 14.63, 2.72], [4.56, 4.86, 13.34], [9.74, 6.03, 15.23], [8.06, 9.15, 2.29], [8.87, 0.45, 9.22], [14.25, 8.5, 9.68], [8.44, 12.37, 13.13], [8.12, 3.98, 12.53], [0.59, 9.8, 6.8]], "Se": [[13.78, 0.97, 11.99], [8.38, 6.24, 13.27], [0.91, 9.81, 9.15], [5.28, 6.83, 14.52], [4.2, 10.14, 12.88], [11.55, 7.51, 14.7]], "Te": [[1.74, 13.96, 11.55], [1.08, 0.76, 0.49], [10.93, 11.26, 13.1], [12.06, 10.06, 9.04], [6.63, 4.3, 1.83], [10.44, 14.07, 0.78], [7.73, 8.94, 5.14], [7.52, 14.55, 3.44], [3.18, 2.61, 8.01], [14.65, 5.18, 0.87], [12.88, 4.91, 3.56], [10.05, 8.89, 6.72], [4.1, 10.08, 5.88], [2.37, 0.52, 4.84], [10.42, 3.52, 0.23], [7.75, 9.16, 14.49], [12.56, 5.25, 10.28], [8.73, 14.98, 13.1], [6.18, 2.84, 13.8], [9.59, 12.24, 7.01], [4.66, 2.34, 2.1], [5.81, 12.49, 4.23], [3.46, 13.41, 1.77], [2.52, 1.33, 11.21], [10.55, 14.12, 10.54], [14.47, 13.2, 2.97], [10.92, 13.15, 3.39], [8.93, 6.54, 2.38], [0.44, 10.65, 2.74], [9.01, 6.76, 8.42], [13.19, 7.64, 4.01], [0.01, 11.37, 12.7], [3.46, 12.66, 9.74], [5.88, 1.32, 4.34], [2.82, 5.73, 2.49], [10.47, 2.9, 12.79], [5.23, 0.71, 7.86], [15.25, 0.93, 6.21], [9.91, 2.88, 9.29], [10.33, 9.36, 11.15], [7.46, 5.47, 6.6], [2.01, 11.91, 6.11], [4.37, 9.52, 1.95], [10.65, 10.14, 2.27], [6.49, 0.42, 10.34], [14.58, 13.3, 9.21], [2.36, 4.0, 14.4], [12.79, 14.43, 14.79], [13.78, 1.65, 0.44], [6.67, 14.88, 15.05], [4.16, 4.84, 10.75], [13.41, 10.45, 6.15], [12.51, 1.57, 8.07], [5.34, 6.15, 3.47], [14.16, 13.26, 6.43], [3.84, 4.23, 5.81], [7.27, 11.39, 11.03], [1.41, 7.94, 14.32], [5.7, 10.71, 8.08], [14.12, 8.87, 12.34], [3.65, 6.8, 6.77], [7.57, 4.27, 10.01], [1.11, 7.57, 5.49], [1.78, 6.19, 10.83], [15.2, 4.85, 7.32], [8.61, 14.87, 6.75], [4.41, 14.36, 13.33], [14.77, 7.95, 1.52], [13.78, 5.34, 13.44], [9.19, 3.59, 5.26], [11.25, 0.51, 4.53], [7.16, 11.83, 0.05], [11.69, 4.37, 6.06], [13.78, 1.28, 3.74]]}}, "density": {"method": "The volume that VASP's r²SCAN+rVV10 gave after the learned potential's quench.", "known_error": "It was about 4% under the measured density in 32 chalcogenide glasses and films.", "g_per_cm3": 5.3}, "thermal_conductivity": {"method": "Calculated by the harmonic theory of Allen and Feldman, in r²SCAN+rVV10 without spin, by our plane-wave PAW DFT code. That relaxed the cell's atoms again at its volume, to 0.003 eV/Å, and found its force constants by perturbation theory, at 300 eV and Γ. They were interpolated to 4×4×4 wavevectors, with the long-ranged forces of the Born charges. A mode's diffusivity sums its couplings to the others by the heat flux, and we gave that sum's delta function a Gaussian's standard deviation of 0.27 meV, which is four spacings of the lower half of the modes. The modes have Bose–Einstein statistics, and the structure is frozen at every temperature. Anharmonicity, the long free paths of sound waves, any electrons' heat and a film's interfaces are left out.", "known_error": "It usually reads low, and it failed its check on changes. For about 35 chalcogenide glasses and films at room temperature, it gave a median of about 0.75 of the measured value, and 0.6 to 1.15 for eight in ten. Most bulk selenides read about 0.7, as did Ge₂Sb₂Te₅, the best-measured film, while one laboratory's films and two Te-rich glasses mostly read high. It followed the changes among bulk Ge–Ga–Se glasses, but among like tellurides it did worse than assuming none. Other temperatures are unchecked, and many such glasses soften or crystallise below 600 K.", "at_300_k_w_per_m_k": 0.127, "along_x_y_and_z_at_300_k_w_per_m_k": [0.117, 0.131, 0.132], "by_temperature_w_per_m_k": {"100 K": 0.12, "150 K": 0.124, "200 K": 0.126, "250 K": 0.126, "300 K": 0.127, "400 K": 0.127, "500 K": 0.127, "600 K": 0.127}}, "dielectric_response": {"method": "Perturbation theory in r²SCAN+rVV10 by our DFT code, on one shifted k-point, with the ions' part from the harmonic modes at Γ. One soft mode can dominate that part in a cell.", "known_error": "These weren't checked against measurements, and defect levels in a quenched cell's gap can inflate them. In 99 chalcogenide cells the electronic constant was a median 6% above that of a method in VASP, and the static one 9%. In this cell, the program warned that the k-points may be too few for this response.", "electronic_dielectric_constant": 15.4, "static_dielectric_constant": 27.0, "mean_born_charges_e": {"Ge": 2.11, "Se": -1.93, "Te": -0.41}}, "run_times": ["r²SCAN+rVV10 relaxation, perturbation theory with a field and Allen–Feldman sums in our DFT code (100 atoms): 4,400 s on 16 vCPUs (AMD EPYC)."]}